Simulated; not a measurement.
{"fragment": "NH3", "formula": "H3N", "covered_by": "C*, 10 in the cell, or 9.0 a nm²", "face": "Mo(321)", "about": "Part of a network of reactions for the thermal atomic layer deposition of Mo on itself. The slab was cut from the crystal at rev-vdW-DF2's lattice (a = 3.149 Å), and is 8.2 Å thick, with its lowest 45% of atoms held. It has narrow (110) terraces, between close-packed steps. In rev-vdW-DF2's tests of this slab with Cl, CO and an adatom, a finer k-mesh than the energies' moved an energy of adsorption by up to 0.02 eV (0.9%), a wider cell (where the site was the same) by 0.010 eV (0.5%), and more held layers by 0.007 eV (0.4%), where the percentages are of those energies' mean size.", "method": "Plane-wave PAW DFT in our DFT code. rev-vdW-DF2 made the structures and vibrations, from starts that learned potentials proposed, and r²SCAN+rVV10, optB88-vdW and RPBE are single points on those structures. optB88-vdW is close kin to rev-vdW-DF2, so their agreement shows little. RPBE has no dispersion, so it binds large fragments too weakly, to the slab and to each other. A star marks what is adsorbed. Energies are electronic, with no zero-point energy unless they say so. PET-MAD ran with D3 dispersion. The slab is Mo66, with its lowest 30 atoms held, in a cell of 1.11 nm² by 25 Å, with a dipole correction. Its k-mesh is 2×2 shifted for structures and 3×3 for energies, which are extrapolated from a Gaussian smearing of 0.2 eV. Each energy had a search for lower electronic states. rev-vdW-DF2's also tested for a magnet, and the other methods have spin only where it found one. In a bond or a structure the slab's atoms are marked (s) and the layer's (l), and z is from the slab's highest atom under the layer alone. Atoms count as bonded within 1.22 times the sum of their covalent radii plus 0.1 Å, and hollows of different stacking aren't told apart. Wavenumbers are with the slab held still, so by the reduced mass the stretch of a bond to one of its atoms is too low, by up to about half where that atom is much the lighter. The layer is held still too, so the stretch of a heavy atom's bond to one of its light atoms can be several times too low. The layer's copies are spectators, and whatever the equation names is added to them. Every structure has that same count, which stay whole on the slab but are arranged anew, and its energy is taken against the layer alone, as its own search arranged it, which needn't be the lowest way. What is added can squeeze the spectators into the rest of a small cell, which can cost more than on a wide face at this coverage. Only a metal atom that is added, bare or in a complex, may bond to spectators, and not if one of its ligands is their like. Any other bond to one counts as another species, and so as another step. Whether such a layer would form, or last at a process's temperature, isn't tested here.", "the_layer_alone_in_rev-vdW-DF2": {"copies_by_their_bonds": {"C to 5 Mo": 8, "C to 4 Mo": 2}, "it_rebuilds_the_face": "It moves atoms of the slab by up to about 1.4 Å."}, "known_errors": ["Against 9 binding energies of H, O and small molecules on Ru, Rh and Ir, derived from measurements, the mean absolute error was 0.33 eV (29% of the mean size) in rev-vdW-DF2, 0.49 (43%) in r²SCAN+rVV10, 0.33 (29%) in optB88-vdW and 0.29 (25%) in RPBE. In rev-vdW-DF2, all of them were too strong. RPBE's error is mostly that of NH₃ and two alkanes, which it binds too weakly or not at all. In rev-vdW-DF2, 7 differences between them of over 0.2 eV (0.61 on average) were 25% off, and 100% had the right sign. So rev-vdW-DF2 missed our pass mark (0.2 eV and 25%, with differences under 50% off and 85% right in sign). Trends between faces are barely tested. No measured case had a halogen, a precursor or a large ligand, or was on Mo or a compound.", "That check is of clean faces. Among spectators only two values were checked, water's binding among O on Ru and CO's barrier to burning among O on Rh (with 0.44 of a layer, against the measured 0.5), and the mean absolute error was 0.18 eV (20% of the mean size) in rev-vdW-DF2, 0.33 (37%) in r²SCAN+rVV10, 0.18 (21%) in optB88-vdW and 0.27 (30%) in RPBE. These are too few for a pass.", "A lower arrangement may exist. A fragment that is no step's reactant has seldom had such a start.", "Of 161 random states and tops on covered faces, a search twice as long from another seed found one lower by over 0.1 eV for 29 (18%), by 1.12 eV at most, and only a higher one for 25. It found one for 1 of the 2 that had none.", "In 14 random cases with no spin in the narrower cells, VASP's r²SCAN+rVV10 gave the saddles' heights over their two ends within 0.008 eV of this program's on average (1.0% of their mean size), and 0.04 eV at worst."], "search": "The learned potential PET-MAD relaxed 124 starts, and then 64 changes to the lowest. Some were set aside, as two spectators came within bonding distance (35 starts); one of the slab's atoms left its site (3 starts); it bonded to a spectator (1 start). Another learned potential relaxed the lowest again. DFT relaxed 4 of the proposed structures.", "reaction": "NH3(g) → NH3*", "its_energy_eV": {"covered": {"rev-vdW-DF2": -1.34, "r²SCAN+rVV10": -1.43, "optB88-vdW": -1.36, "RPBE": -0.88, "range": "0.55 eV, 44% of their mean size (0.09 eV without RPBE)", "signs": "agree"}, "clean": {"rev-vdW-DF2": -1.19, "r²SCAN+rVV10": -1.3, "optB88-vdW": -1.19, "RPBE": -0.76}}, "rise_from_the_clean_face_eV": {"rev-vdW-DF2": -0.15, "r²SCAN+rVV10": -0.13, "optB88-vdW": -0.17, "RPBE": -0.12, "range": "0.05 eV, 35% of their mean size (0.04 eV without RPBE)", "signs": "agree"}, "in_rev-vdW-DF2": {"bonded": "N to 1 Mo", "bonded_on_the_clean_face": "N to 1 Mo", "bonds_to_the_slab_Å": {"N1–Mo(s)": [2.25]}, "own_bonds_Å": {"N1–H2": 1.02, "N1–H3": 1.02, "N1–H4": 1.02}, "bader_charge_e": 0.12, "bader_charges_e": {"N1": -1.05, "H2": 0.4, "H3": 0.39, "H4": 0.38}, "work_function_eV": {"the_layer_alone": 4.59, "with_it": 3.71}, "wavenumbers_cm-1": "91 109 118 349 588 594 1142 1585 1592 3342 3456 3459", "to_the_nearest_spectators_Å": ["N1–C(l) 3.09", "N1–C(l) 3.11", "N1–C(l) 3.28"], "structure_Å": "N1 0.00 0.00 2.22; H2 -0.96 0.31 2.37; H3 0.14 -0.90 2.68; H4 0.63 0.69 2.64; Mo(s) 0.32 -0.18 0.00; C(l) -1.73 0.63 -0.27; C(l) 0.66 -2.28 0.22; C(l) 2.31 0.41 -0.07"}, "notes_on_the_results": {"doubts": ["NH3*, with the layer, moves an atom of the slab by about 1.52 Å, so it doesn't simply lie on the face as that was cut."]}, "run_times": ["a search for a fragment's layers with the learned potential PET-MAD (84 atoms): 1,923 s on 16 vCPUs (AMD EPYC).", "anneals by molecular dynamics, and relaxations with a learned potential, and not DFT (76 atoms): 107 s on one shared H100.", "relaxations with a learned potential, and not DFT, 2 runs (76 to 80 atoms): 1 to 2 s each on one shared H100.", "rev-vdW-DF2 relaxation of a slab in our DFT code, 9 runs (76 to 80 atoms): 60 to 577 s each on 16 vCPUs (AMD EPYC, Intel Xeon).", "rev-vdW-DF2 single point on a slab in our DFT code, with a search for lower electronic states, 4 runs (76 to 80 atoms): 32 to 1,488 s each on 16 vCPUs (AMD EPYC, Intel Xeon).", "a search for a fragment's poses with the learned potential PET-MAD (70 atoms): 137 s on 16 vCPUs (AMD EPYC).", "a search for a fragment's poses among spectators with the learned potential PET-MAD (80 atoms): 534 s on 16 vCPUs (AMD EPYC).", "r²SCAN+rVV10 single point on a slab in our DFT code, with a search for lower electronic states, 2 runs (76 to 80 atoms): 156 to 205 s each on 16 vCPUs (AMD EPYC).", "optB88-vdW single point on a slab in our DFT code, with a search for lower electronic states, 2 runs (76 to 80 atoms): 86 to 133 s each on 16 vCPUs (Intel Xeon).", "RPBE single point on a slab in our DFT code, with a search for lower electronic states, 2 runs (76 to 80 atoms): 77 to 88 s each on 16 vCPUs (Intel Xeon).", "rev-vdW-DF2 force constants of an adsorbate by finite differences in our DFT code (80 atoms): 533 s on 16 vCPUs (AMD EPYC)."]}